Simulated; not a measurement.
{"formula": "Bi", "space_group": "R-3m", "property": "Seebeck coefficient against doping and temperature", "of": {"carriers": "holes"}, "method": {"name": "Boltzmann equation at a constant relaxation time, on r²SCAN's bands with spin–orbit coupling and without rVV10", "program": "The DFT code and BoltzTraP2 26.3.1", "known_error": "In our tests on six undoped semimetals at 300 K, it had the wrong sign in four, and missed the measured coefficients by 9 to 177 μV/K. In later tests with the DFT code on ScAs and WSi₂, whose bands overlap by over 1 eV, it had the right signs, and missed their small coefficients by up to 7 μV/K. In our tests on 18 doped crystals with gaps under 1 eV in r²SCAN, it missed 76 measured coefficients by 24 μV/K in the median, and nine in ten by under 100."}, "notes": ["BoltzTraP2 interpolated the bands from 724 k-points that symmetry leaves distinct, and misses further points near the edges by about 3 meV.", "Each mass is that of one parabolic band with as many holes and the same conductivity or Seebeck coefficient. Those are of the holes alone, and count the undoped crystal's own among them.", "The values without an axis are for grains of all orientations side by side.", "While one sign of carrier conducts, the coefficient depends on how the relaxation time changes with energy, and not on its length. The second set of values has scattering in proportion to the density of states, which in doped crystals missed measurements by more, nearly always falling short, and sometimes had the wrong sign. Among undoped semimetals it had the measured sign in CoSi, NbP, NbAs, TaAs and ScAs, but on r²SCAN's bands not in Fe₂VAl.", "Doping only moves the Fermi level in the static crystal's bands, which is crude at 10²¹ per cm³. Phonon drag and polarons are left out, and whether the crystal can be so doped or so heated isn't calculated."], "caution": "Some of these results are doubtful; see the notes after them.", "structure": {"cell": {"a": 4.52, "c": 12.042}, "sites": [["Bi", "6c", 0, 0, 0.2336]], "relaxed_in": "r²SCAN+rVV10", "starting_structure": "a measured one from the Crystallography Open Database"}, "values": {"net_doping_per_cm3": [1e+18, 1e+19, 1e+20, 1e+21], "seebeck_coefficient_microvolt_per_K": {"300 K": [-74, -3, 171, 78], "600 K": [-30, -5, 180, 122], "900 K": [-10, 1, 109, 148]}, "seebeck_coefficient_with_scattering_by_density_of_states_microvolt_per_K": {"300 K": [-81, -92, -29, 63], "600 K": [-61, -68, -90, 66], "900 K": [-44, -47, -65, 35]}, "seebeck_coefficient_by_axis_microvolt_per_K": {"a": {"300 K": [-61, 15, 169, 79], "600 K": [-19, 9, 189, 122], "900 K": [3, 15, 123, 148]}, "c": {"300 K": [-108, -67, 177, 74], "600 K": [-63, -46, 142, 122], "900 K": [-51, -42, 59, 149]}}, "conductivity_over_relaxation_time_1e18_per_ohm_m_s": {"300 K": [4.5, 3.6, 12, 99], "600 K": [11, 10, 14, 99], "900 K": [20, 20, 22, 96]}, "conductivity_over_relaxation_time_by_axis_1e18_per_ohm_m_s": {"a": {"300 K": [4.9, 4.2, 15, 120], "600 K": [12, 12, 17, 120], "900 K": [23, 23, 25, 120]}, "c": {"300 K": [3.6, 2.4, 6.9, 52], "600 K": [8.3, 7.8, 8.3, 53], "900 K": [15, 15, 14, 52]}}, "undoped_seebeck_coefficient_microvolt_per_K": {"300 K": -78, "600 K": -33, "900 K": -12}, "undoped_seebeck_coefficient_with_scattering_by_density_of_states_microvolt_per_K": {"300 K": -79, "600 K": -60, "900 K": -44}, "undoped_seebeck_coefficient_by_axis_microvolt_per_K": {"a": {"300 K": -67, "600 K": -22, "900 K": 2}, "c": {"300 K": -108, "600 K": -65, "900 K": -52}}, "undoped_conductivity_over_relaxation_time_1e18_per_ohm_m_s": {"300 K": 4.7, "600 K": 11, "900 K": 20}, "undoped_conductivity_over_relaxation_time_by_axis_1e18_per_ohm_m_s": {"a": {"300 K": 5.1, "600 K": 12, "900 K": 23}, "c": {"300 K": 3.8, "600 K": 8.4, "900 K": 15}}, "undoped_carriers_of_each_sign_per_cm3": {"300 K": 5.5e+18, "600 K": 2.2e+19, "900 K": 6e+19}, "fermi_level_below_the_valence_band_top_eV": {"300 K": [0.04, 0.06, 0.15, 0.28], "600 K": [0.0, 0.01, 0.09, 0.26], "900 K": [-0.03, -0.02, 0.04, 0.24]}, "conductivity_mass_in_electron_masses": {"300 K": [0.19, 0.21, 0.23, 0.28], "600 K": [0.25, 0.25, 0.26, 0.29], "900 K": [0.27, 0.27, 0.28, 0.3]}, "seebeck_mass_in_electron_masses": {"300 K": [0.44, 0.62, 1.7, 2.7], "600 K": [1.7, 1.7, 2.0, 2.3], "900 K": [2.0, 2.0, 2.1, 2.1]}, "highest_power_factor_over_relaxation_time_1e10_W_per_m_K2_s": {"300 K": 63, "600 K": 150, "900 K": 210}, "doping_at_that_power_factor_per_cm3": {"300 K": 7e+20, "600 K": 8e+20, "900 K": 1e+21}, "seebeck_coefficient_at_that_power_factor_microvolt_per_K": {"300 K": 93, "600 K": 138, "900 K": 148}, "with_a_coefficient_of_at_least_100_microvolt_per_K": {"highest_power_factor_over_relaxation_time_1e10_W_per_m_K2_s": {"300 K": 62}, "doping_at_that_power_factor_per_cm3": {"300 K": 6e+20}, "seebeck_coefficient_at_that_power_factor_microvolt_per_K": {"300 K": 101}}, "overlap_of_these_bands_eV": 0.07}, "ground_state": {"method": "r²SCAN+rVV10", "program": "dft", "energy_above_hull_meV_per_atom": 0, "magnetic_order": "none"}, "notes_on_the_results": {"notes": ["The undoped crystal's own electrons and holes change the coefficient by 10 μV/K or more up to 10¹⁹ per cm³ at 300 K, up to 10²⁰ at 600 K and up to 10²⁰ at 900 K, and the second set's often at heavier doping and lower temperature too. Those values, of which some even have their sign reversed, hang on the overlap, and on giving electrons and holes the same relaxation time. r²SCAN can close a real gap. HSE06 gives these bands no gap.", "The bands have an overlap of 0.07 eV, against an overlap of 0.32 eV without spin–orbit coupling. A narrow gap or an overlap can change much with the method, and these results with it.", "Within 0.3 eV of their top, the valence bands have maxima at the zone-boundary point k = (0, 0, 1.5) (one valley), at the zone-boundary point k = (0.5, 0, 0.5) (3 valleys, 0.11 eV lower) and at a point near k = (0.19, 0, 0.59) (6 valleys, 0.14 eV lower). Here k is in the reciprocal axes of the conventional cell. Valleys with a barrier of under 15 meV between them count as one.", "If the real crystal has a gap, even HSE06 may leave it too narrow or closed, since the structure was relaxed without one, which can move the bonds that set it.", "The undoped values hang on the overlap, and the coefficient above all on the assumption that electrons and holes have the same relaxation time.", "The highest power factor is sought among the dopings of 10¹⁷ to 10²¹ per cm³ that give the coefficient the carriers' own sign, and leave the Fermi level within 0.5 eV of the overlap. At 900 K it is still rising at one of those limits. At 300 K its coefficient is under 100 μV/K in size, so the carriers' own conduction of heat would leave a poor thermoelectric."]}, "run_times": {"this_property": ["r²SCAN single point, 3 runs (2 atoms): from 3 s (5×5×5 k-mesh) to 13 s (15×15×15 k-mesh) on 4 vCPUs, summing to 21 s.", "r²SCAN single point with band energies, 4 runs (2 atoms, 9×9×9 k-mesh): from 5 s (bands at 87 k-points) to 11 s (bands at 1,077 k-points) on 4 vCPUs (Intel Xeon), summing to 30 s.", "r²SCAN+SOC single point with band energies (2 atoms, 9×9×9 k-mesh, bands at 65 k-points): 15 s on 4 vCPUs (Intel Xeon).", "r²SCAN+SOC single point with band energies, 3 runs (2 atoms, 9×9×9 k-mesh): from 5 s (bands at 228 k-points) to 9 s (bands at 259 k-points) on 16 vCPUs (AMD EPYC), summing to 22 s.", "BoltzTraP2, band interpolation and Boltzmann transport (2 atoms, 4 bands, 724 irreducible k-points): 45 s on 4 vCPUs (AMD EPYC).", "BoltzTraP2, band interpolation and search for valleys (2 atoms, 4 bands, 724 irreducible k-points): 40 s on 4 vCPUs (AMD EPYC).", "Together these used 16 vCPU-minutes."]}}